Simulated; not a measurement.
{"material": "amorphous Al₀.₅Ho₀.₅O₁.₂₉N₀.₁₄ on 4H-SiC", "family": "amorphous insulators on GaN and silicon carbide", "design": {"channel": "4H-SiC", "host": "Ho", "guest": "Al", "share": 0.5, "nitrogen": 0.1}, "what": "one periodic stack of amorphous Al₀.₅Ho₀.₅O₁.₂₉N₀.₁₄ and 4H-SiC(0001), with two interfaces", "formula": "Al22Ho22C120H24N8O66Si120", "method": "Quenched from the melt with the learned potential PET-MAD, and partly relaxed in r²SCAN (our DFT code) with the channel's inner planes held. The barriers use this stack's line-up, HSE06 edges for the channel, and dielectric-dependent PBE0 edges for the vibrating glass. The channel is two mirrored halves, whose backs are capped with hydrogen and face each other across a gap.", "check_against_measurements": {"summary": "Barriers for holes were compared with 18 photoemission values from three groups, mostly of simple oxides on GaN. A change of insulator within one group's values was 0.63 eV off, against 1.03 eV for predicting no change, but among the metal oxides alone it was hardly better than predicting no change. Barriers for electrons failed the same check (1.6 eV off, no better than no change), and oxynitrides, the interface's own dipole and the other properties are unchecked.", "properties": {"barrier for holes": {"bar": "missed, with an error in a change of 0.63 eV, where 0.5 was allowed and predicting no change gives 1.03", "least_change_taken_as_resolved": "0.65 eV"}}, "failed": {"barrier for electrons": "an error in a change of 1.63 eV, against a bar of 0.50 and 1.60 for predicting no change"}}, "known_limit": "Against 12 measured cases on GaN and SiC, ten of this method's conduction edges were within about 0.8 eV, as often high as low. MgO's was about 3 eV too low, and that of an oxide of Al and Ti 1.5 eV too high. So a change in the barrier for electrons between insulators was no better than predicting none. Where our DFT code holds a lanthanide's 4f shell in the core, it uses pslibrary's PAW files with an added f projector. That projector was set by agreement with VASP, so a repeat in VASP isn't wholly independent.", "caveats": ["The learned potential treated Ho as Y. DFT has Ho with its 4f shell in the core, so the edges leave out any 4f levels.", "By our own rule, a cell is partly crystallised if its cations' strongest Bragg peak is over half a perfect crystal's. Glassy ones have 0.15 to 0.4 of it, and some lie between.", "The hybrid's gaps of these glasses can miss those of real films by about 2 eV either way. Silica's is 9.9 eV against a measured 8.9 (Afanas'ev and Stesmans, 2000), and MgO's barriers on GaN are 2.3 eV for holes and 0.1 for electrons, against a measured 1.2 and 2.8 (Supardan and colleagues, 2019)."], "against_photoemission": "This very pair wasn't compared. In the check's Al₂O₃ on 4H-SiC, the insulator's conduction edge over the channel's valence edge is 0.82 eV below one group's measured value, and the barrier for holes is 0.71 eV above one group's measured value. In the check's Al₂Hf₂O₇ on 4H-SiC, the insulator's conduction edge over the channel's valence edge is 0.24 eV below one group's measured value, and the barrier for holes is 1.01 eV above one group's measured value. Nitrogen moves the valence edge, and this design may miss by another amount.", "quench_ps": 13.8, "partly_crystallised": false, "strongest_bragg_peak_of_the_cations": 0.253, "barriers_ev": {"electrons": 0.563, "holes": 1.615}, "r2scan_gap_at_one_k_point_ev": 2.637, "largest_force_left_ev_angstrom": 0.071, "structure_from_learned_potential": {"lattice_angstrom": [[9.228, 5.328, 0.0], [-9.228, 5.328, 0.0], [0.0, 0.0, 46.057]], "sites_fractional": [["Si", 0.9964, 0.5013, 0.5956], ["Si", 0.167, 0.8372, 0.5971], ["Si", 0.9971, 0.0043, 0.5971], ["Si", 0.1601, 0.3315, 0.5945], ["Si", 0.329, 0.6665, 0.5971], ["Si", 0.3319, 0.1709, 0.5949], ["Si", 0.4967, 0.5051, 0.5973], ["Si", 0.6654, 0.8366, 0.5967], ["Si", 0.4943, 0.9989, 0.5937], ["Si", 0.6605, 0.3359, 0.5944], ["Si", 0.8304, 0.6671, 0.5957], ["Si", 0.8299, 0.1692, 0.5926], ["C", 0.1646, 0.6688, 0.5828], ["C", 0.3299, 0.001, 0.5812], ["C", 0.1625, 0.1664, 0.5813], ["C", 0.3296, 0.5014, 0.5826], ["C", 0.4964, 0.832, 0.5824], ["C", 0.4978, 0.3392, 0.5812], ["C", 0.6652, 0.6695, 0.5825], ["C", 0.8311, 0.0016, 0.5817], ["C", 0.6612, 0.1681, 0.5808], ["C", 0.8302, 0.5014, 0.5815], ["C", 0.9981, 0.8355, 0.5836], ["C", 0.9967, 0.3359, 0.5807], ["Si", 0.1666, 0.6672, 0.5411], ["Si", 0.3324, 0.9998, 0.5404], ["Si", 0.1657, 0.1663, 0.5405], ["Si", 0.3331, 0.5004, 0.541], ["Si", 0.4991, 0.8324, 0.5408], ["Si", 0.4997, 0.3349, 0.5405], ["Si", 0.6663, 0.6668, 0.541], ["Si", 0.8332, 0.9997, 0.5405], ["Si", 0.6653, 0.167, 0.5399], ["Si", 0.8326, 0.5004, 0.5404], ["Si", 0.9998, 0.8339, 0.5413], ["Si", 0.9997, 0.3341, 0.54], ["C", 0.1667, 0.5, 0.5268], ["C", 0.3333, 0.8333, 0.5268], ["C", 0.1667, 1.0, 0.5268], ["C", 0.3333, 0.3333, 0.5268], ["C", 0.5, 0.6667, 0.5268], ["C", 0.5, 0.1667, 0.5268], ["C", 0.6667, 0.5, 0.5268], ["C", 0.8333, 0.8333, 0.5268], ["C", 0.6667, 1.0, 0.5268], ["C", 0.8333, 0.3333, 0.5268], ["C", 0.0, 0.6667, 0.5268], ["C", 0.0, 0.1667, 0.5268], ["Si", 0.1667, 0.5, 0.4857], ["Si", 0.3333, 0.8333, 0.4857], ["Si", 0.1667, 1.0, 0.4857], ["Si", 0.3333, 0.3333, 0.4857], ["Si", 0.5, 0.6667, 0.4857], ["Si", 0.5, 0.1667, 0.4857], ["Si", 0.6667, 0.5, 0.4857], ["Si", 0.8333, 0.8333, 0.4857], ["Si", 0.6667, 1.0, 0.4857], ["Si", 0.8333, 0.3333, 0.4857], ["Si", 0.0, 0.6667, 0.4857], ["Si", 0.0, 0.1667, 0.4857], ["C", 0.1667, 0.6667, 0.472], ["C", 0.3333, 0.0, 0.472], ["C", 0.1667, 0.1667, 0.472], ["C", 0.3333, 0.5, 0.472], ["C", 0.5, 0.8333, 0.472], ["C", 0.5, 0.3333, 0.472], ["C", 0.6667, 0.6667, 0.472], ["C", 0.8333, 0.0, 0.472], ["C", 0.6667, 0.1667, 0.472], ["C", 0.8333, 0.5, 0.472], ["C", 0.0, 0.8333, 0.472], ["C", 0.0, 0.3333, 0.472], ["Si", 0.1667, 0.6667, 0.431], ["Si", 0.3333, 0.0, 0.431], ["Si", 0.1667, 0.1667, 0.431], ["Si", 0.3333, 0.5, 0.431], ["Si", 0.5, 0.8333, 0.431], ["Si", 0.5, 0.3333, 0.431], ["Si", 0.6667, 0.6667, 0.431], ["Si", 0.8333, 0.0, 0.431], ["Si", 0.6667, 0.1667, 0.431], ["Si", 0.8333, 0.5, 0.431], ["Si", 0.0, 0.8333, 0.431], ["Si", 0.0, 0.3333, 0.431], ["C", 1.0, 0.5, 0.4175], ["C", 0.1667, 0.8333, 0.4175], ["C", 0.0, 0.0, 0.4175], ["C", 0.1667, 0.3333, 0.4175], ["C", 0.3333, 0.6667, 0.4175], ["C", 0.3333, 0.1667, 0.4175], ["C", 0.5, 0.5, 0.4175], ["C", 0.6667, 0.8333, 0.4175], ["C", 0.5, 1.0, 0.4175], ["C", 0.6667, 0.3333, 0.4175], ["C", 0.8333, 0.6667, 0.4175], ["C", 0.8333, 0.1667, 0.4175], ["Si", 1.0, 0.5, 0.3763], ["Si", 0.1667, 0.8333, 0.3763], ["Si", 0.0, 0.0, 0.3763], ["Si", 0.1667, 0.3333, 0.3763], ["Si", 0.3333, 0.6667, 0.3763], ["Si", 0.3333, 0.1667, 0.3763], ["Si", 0.5, 0.5, 0.3763], ["Si", 0.6667, 0.8333, 0.3763], ["Si", 0.5, 1.0, 0.3763], ["Si", 0.6667, 0.3333, 0.3763], ["Si", 0.8333, 0.6667, 0.3763], ["Si", 0.8333, 0.1667, 0.3763], ["C", 0.1667, 0.6667, 0.3626], ["C", 0.3333, 0.0, 0.3626], ["C", 0.1667, 0.1667, 0.3626], ["C", 0.3333, 0.5, 0.3626], ["C", 0.5, 0.8333, 0.3626], ["C", 0.5, 0.3333, 0.3626], ["C", 0.6667, 0.6667, 0.3626], ["C", 0.8333, 0.0, 0.3626], ["C", 0.6667, 0.1667, 0.3626], ["C", 0.8333, 0.5, 0.3626], ["C", 0.0, 0.8333, 0.3626], ["C", 0.0, 0.3333, 0.3626], ["H", 0.1667, 0.6667, 0.3394], ["H", 0.3333, 0.0, 0.3394], ["H", 0.1667, 0.1667, 0.3394], ["H", 0.3333, 0.5, 0.3394], ["H", 0.5, 0.8333, 0.3394], ["H", 0.5, 0.3333, 0.3394], ["H", 0.6667, 0.6667, 0.3394], ["H", 0.8333, 0.0, 0.3394], ["H", 0.6667, 0.1667, 0.3394], ["H", 0.8333, 0.5, 0.3394], ["H", 0.0, 0.8333, 0.3394], ["H", 0.0, 0.3333, 0.3394], ["Si", 0.0022, 0.5049, 0.9988], ["Si", 0.1736, 0.8389, 0.0007], ["Si", 0.0018, 0.9988, 0.9985], ["Si", 0.1733, 0.3424, 0.9987], ["Si", 0.3382, 0.6758, 0.0016], ["Si", 0.3434, 0.175, 0.0001], ["Si", 0.5041, 0.5077, 0.0002], ["Si", 0.6688, 0.8377, 0.0], ["Si", 0.5095, 0.011, 0.9979], ["Si", 0.6714, 0.344, 0.0012], ["Si", 0.8333, 0.6695, 0.0003], ["Si", 0.8393, 0.1698, 0.9992], ["C", 0.1698, 0.6712, 0.0134], ["C", 0.3402, 0.006, 0.013], ["C", 0.1702, 0.1707, 0.0112], ["C", 0.3365, 0.5073, 0.0138], ["C", 0.5037, 0.8422, 0.0133], ["C", 0.5034, 0.3409, 0.0145], ["C", 0.6689, 0.6717, 0.0142], ["C", 0.8383, 0.0026, 0.0133], ["C", 0.6723, 0.1737, 0.0128], ["C", 0.8382, 0.5061, 0.0142], ["C", 0.0048, 0.836, 0.0132], ["C", 0.0051, 0.3384, 0.0124], ["Si", 0.1668, 0.6672, 0.0548], ["Si", 0.3349, 0.0011, 0.0545], ["Si", 0.1668, 0.1673, 0.0539], ["Si", 0.3337, 0.5012, 0.0548], ["Si", 0.5007, 0.8353, 0.0546], ["Si", 0.5005, 0.3348, 0.0551], ["Si", 0.6669, 0.6673, 0.0548], ["Si", 0.8345, 0.0003, 0.0544], ["Si", 0.6673, 0.1674, 0.0543], ["Si", 0.8341, 0.5009, 0.0548], ["Si", 0.0007, 0.8338, 0.0546], ["Si", 0.0008, 0.3341, 0.054], ["C", 0.1667, 0.5, 0.0682], ["C", 0.3333, 0.8333, 0.0682], ["C", 0.1667, 1.0, 0.0682], ["C", 0.3333, 0.3333, 0.0682], ["C", 0.5, 0.6667, 0.0682], ["C", 0.5, 0.1667, 0.0682], ["C", 0.6667, 0.5, 0.0682], ["C", 0.8333, 0.8333, 0.0682], ["C", 0.6667, 1.0, 0.0682], ["C", 0.8333, 0.3333, 0.0682], ["C", 0.0, 0.6667, 0.0682], ["C", 0.0, 0.1667, 0.0682], ["Si", 0.1667, 0.5, 0.1093], ["Si", 0.3333, 0.8333, 0.1093], ["Si", 0.1667, 1.0, 0.1093], ["Si", 0.3333, 0.3333, 0.1093], ["Si", 0.5, 0.6667, 0.1093], ["Si", 0.5, 0.1667, 0.1093], ["Si", 0.6667, 0.5, 0.1093], ["Si", 0.8333, 0.8333, 0.1093], ["Si", 0.6667, 1.0, 0.1093], ["Si", 0.8333, 0.3333, 0.1093], ["Si", 0.0, 0.6667, 0.1093], ["Si", 0.0, 0.1667, 0.1093], ["C", 0.1667, 0.6667, 0.123], ["C", 0.3333, 0.0, 0.123], ["C", 0.1667, 0.1667, 0.123], ["C", 0.3333, 0.5, 0.123], ["C", 0.5, 0.8333, 0.123], ["C", 0.5, 0.3333, 0.123], ["C", 0.6667, 0.6667, 0.123], ["C", 0.8333, 0.0, 0.123], ["C", 0.6667, 0.1667, 0.123], ["C", 0.8333, 0.5, 0.123], ["C", 0.0, 0.8333, 0.123], ["C", 0.0, 0.3333, 0.123], ["Si", 0.1667, 0.6667, 0.164], ["Si", 0.3333, 0.0, 0.164], ["Si", 0.1667, 0.1667, 0.164], ["Si", 0.3333, 0.5, 0.164], ["Si", 0.5, 0.8333, 0.164], ["Si", 0.5, 0.3333, 0.164], ["Si", 0.6667, 0.6667, 0.164], ["Si", 0.8333, 0.0, 0.164], ["Si", 0.6667, 0.1667, 0.164], ["Si", 0.8333, 0.5, 0.164], ["Si", 0.0, 0.8333, 0.164], ["Si", 0.0, 0.3333, 0.164], ["C", 1.0, 0.5, 0.1776], ["C", 0.1667, 0.8333, 0.1776], ["C", 0.0, 0.0, 0.1776], ["C", 0.1667, 0.3333, 0.1776], ["C", 0.3333, 0.6667, 0.1776], ["C", 0.3333, 0.1667, 0.1776], ["C", 0.5, 0.5, 0.1776], ["C", 0.6667, 0.8333, 0.1776], ["C", 0.5, 1.0, 0.1776], ["C", 0.6667, 0.3333, 0.1776], ["C", 0.8333, 0.6667, 0.1776], ["C", 0.8333, 0.1667, 0.1776], ["Si", 1.0, 0.5, 0.2187], ["Si", 0.1667, 0.8333, 0.2187], ["Si", 0.0, 0.0, 0.2187], ["Si", 0.1667, 0.3333, 0.2187], ["Si", 0.3333, 0.6667, 0.2187], ["Si", 0.3333, 0.1667, 0.2187], ["Si", 0.5, 0.5, 0.2187], ["Si", 0.6667, 0.8333, 0.2187], ["Si", 0.5, 1.0, 0.2187], ["Si", 0.6667, 0.3333, 0.2187], ["Si", 0.8333, 0.6667, 0.2187], ["Si", 0.8333, 0.1667, 0.2187], ["C", 0.1667, 0.6667, 0.2324], ["C", 0.3333, 0.0, 0.2324], ["C", 0.1667, 0.1667, 0.2324], ["C", 0.3333, 0.5, 0.2324], ["C", 0.5, 0.8333, 0.2324], ["C", 0.5, 0.3333, 0.2324], ["C", 0.6667, 0.6667, 0.2324], ["C", 0.8333, 0.0, 0.2324], ["C", 0.6667, 0.1667, 0.2324], ["C", 0.8333, 0.5, 0.2324], ["C", 0.0, 0.8333, 0.2324], ["C", 0.0, 0.3333, 0.2324], ["H", 0.1667, 0.6667, 0.2556], ["H", 0.3333, 0.0, 0.2556], ["H", 0.1667, 0.1667, 0.2556], ["H", 0.3333, 0.5, 0.2556], ["H", 0.5, 0.8333, 0.2556], ["H", 0.5, 0.3333, 0.2556], ["H", 0.6667, 0.6667, 0.2556], ["H", 0.8333, 0.0, 0.2556], ["H", 0.6667, 0.1667, 0.2556], ["H", 0.8333, 0.5, 0.2556], ["H", 0.0, 0.8333, 0.2556], ["H", 0.0, 0.3333, 0.2556], ["Ho", 0.0659, 0.113, 0.7774], ["Al", 0.3506, 0.845, 0.9457], ["O", 0.1136, 0.0262, 0.7349], ["O", 0.4224, 0.2131, 0.8006], ["N", 0.4957, 0.5081, 0.6353], ["O", 0.837, 0.0114, 0.7629], ["Ho", 0.8764, 0.894, 0.7279], ["O", 0.6596, 0.838, 0.9652], ["O", 0.8108, 0.4954, 0.8028], ["O", 0.0193, 0.6835, 0.8383], ["O", 0.3246, 0.4079, 0.8413], ["O", 0.3182, 0.8211, 0.9087], ["Ho", 0.2874, 0.2622, 0.9295], ["Al", 0.087, 0.8975, 0.9406], ["Ho", 0.3197, 0.0254, 0.8849], ["N", 0.6878, 0.6877, 0.8325], ["O", 0.2023, 0.3681, 0.9629], ["O", 0.6954, 0.6372, 0.9014], ["Al", 0.4882, 0.3396, 0.6476], ["Al", 0.6569, 0.1626, 0.6425], ["O", 0.7196, 0.9783, 0.9105], ["Al", 0.6541, 0.9902, 0.8756], ["N", 0.6585, 0.3327, 0.6335], ["Ho", 0.2402, 0.5482, 0.7628], ["O", 0.1767, 0.7641, 0.7], ["O", 0.6702, 0.8372, 0.6319], ["Al", 0.7043, 0.0871, 0.9382], ["Ho", 0.5537, 0.7645, 0.8091], ["Al", 0.83, 0.4922, 0.6473], ["O", 0.3808, 0.046, 0.6882], ["Ho", 0.2738, 0.9539, 0.7305], ["O", 0.509, 0.8314, 0.6964], ["Al", 0.5258, 0.3088, 0.7701], ["O", 0.809, 0.4795, 0.6852], ["O", 0.3084, 0.8781, 0.8494], ["O", 0.5353, 0.0572, 0.8805], ["N", 0.6682, 0.6813, 0.7142], ["O", 0.2416, 0.8417, 0.7721], ["O", 0.0007, 0.5148, 0.9639], ["Ho", 0.5181, 0.5631, 0.8726], ["N", 0.5772, 0.394, 0.8486], ["N", 0.3421, 0.1819, 0.6311], ["O", 0.8287, 0.2344, 0.7909], ["N", 0.0192, 0.5281, 0.7581], ["Al", 0.54, 0.2096, 0.9434], ["O", 0.6896, 0.3393, 0.7536], ["O", 0.2161, 0.5939, 0.8657], ["O", 0.5212, 0.7003, 0.7594], ["O", 0.4915, 0.5149, 0.9649], ["O", 0.2648, 0.1311, 0.8501], ["Al", 0.6561, 0.6338, 0.7544], ["Al", 0.3969, 0.2917, 0.8337], ["O", 0.6347, 0.0706, 0.7356], ["Al", 0.9015, 0.2229, 0.8261], ["O", 0.3234, 0.6652, 0.6336], ["O", 0.776, 0.1445, 0.8541], ["Al", 0.8477, 0.401, 0.7755], ["Ho", 0.8767, 0.7217, 0.8679], ["Ho", 0.0068, 0.719, 0.7903], ["O", 0.1822, 0.8511, 0.6328], ["O", 0.5257, 0.8031, 0.8634], ["Ho", 0.0112, 0.5419, 0.7082], ["Ho", 0.1855, 0.0378, 0.6593], ["O", 0.8147, 0.1711, 0.6282], ["Al", 0.6621, 0.0071, 0.7024], ["Ho", 0.29, 0.2974, 0.7195], ["O", 0.3711, 0.1855, 0.9648], ["Al", 0.3552, 0.5375, 0.9482], ["Al", 0.0301, 0.5485, 0.857], ["O", 0.825, 0.6489, 0.6328], ["Al", 0.3497, 0.7758, 0.8729], ["Ho", 0.2735, 0.4726, 0.6616], ["O", 0.6649, 0.3572, 0.9659], ["O", 0.3348, 0.5371, 0.714], ["Ho", 0.8537, 0.5195, 0.9341], ["O", 0.5711, 0.488, 0.7802], ["O", 0.8404, 0.7375, 0.764], ["O", 0.9973, 0.0134, 0.6329], ["O", 0.5678, 0.9727, 0.796], ["O", 0.5046, 0.0044, 0.6301], ["O", 0.969, 0.7594, 0.9178], ["Al", 0.223, 0.4904, 0.8353], ["O", 0.193, 0.8462, 0.9634], ["O", 0.7095, 0.2457, 0.9231], ["Ho", 0.3569, 0.9783, 0.808], ["O", 0.9778, 0.9438, 0.8676], ["O", 0.1859, 0.0413, 0.9179], ["O", 0.6873, 0.15, 0.6792], ["O", 0.4794, 0.3578, 0.686], ["O", 0.8245, 0.6688, 0.9651], ["O", 0.8203, 0.0015, 0.6947], ["Ho", 0.6771, 0.6893, 0.661], ["Ho", 0.6774, 0.2889, 0.8762], ["N", 0.5133, 0.0193, 0.9584], ["O", 0.1634, 0.209, 0.682], ["O", 0.0181, 0.152, 0.8221], ["O", 0.0623, 0.4024, 0.6843], ["O", 0.8955, 0.494, 0.884], ["O", 0.839, 0.1571, 0.9644], ["O", 0.9818, 0.5006, 0.6311], ["O", 0.315, 0.6143, 0.8075], ["O", 0.4705, 0.2461, 0.9104], ["O", 0.138, 0.3254, 0.6296], ["Al", 0.7084, 0.0696, 0.7701], ["O", 0.001, 0.974, 0.9626], ["Ho", 0.7822, 0.8139, 0.9319], ["Ho", 0.9599, 0.1845, 0.6641], ["Al", 0.5053, 0.6943, 0.7194], ["O", 0.1025, 0.9618, 0.8057], ["O", 0.2026, 0.3299, 0.7614], ["Ho", 0.3441, 0.8448, 0.6641], ["Ho", 0.6015, 0.2673, 0.707], ["Al", 0.0787, 0.0392, 0.8387], ["O", 0.4172, 0.2093, 0.7406], ["Al", 0.6715, 0.5216, 0.8173], ["O", 0.3602, 0.4895, 0.9125], ["O", 0.0282, 0.4079, 0.8341], ["O", 0.3409, 0.6854, 0.9635]]}, "structure_after_r2scan": {"lattice_angstrom": [[9.228, 5.328, 0.0], [-9.228, 5.328, 0.0], [0.0, 0.0, 46.057]], "sites_fractional": [["Si", 0.9964, 0.4987, 0.5956], ["Si", 0.1673, 0.8336, 0.5969], ["Si", 0.9981, 0.0006, 0.5968], ["Si", 0.1594, 0.3278, 0.5945], ["Si", 0.328, 0.6617, 0.5969], ["Si", 0.3321, 0.1678, 0.5949], ["Si", 0.4964, 0.5013, 0.5978], ["Si", 0.6653, 0.8344, 0.5962], ["Si", 0.4937, 0.9947, 0.5937], ["Si", 0.6608, 0.3312, 0.5945], ["Si", 0.83, 0.6634, 0.5962], ["Si", 0.831, 0.1663, 0.5926], ["C", 0.1645, 0.6658, 0.5827], ["C", 0.33, 0.9983, 0.5812], ["C", 0.1629, 0.1638, 0.5812], ["C", 0.3294, 0.4975, 0.5827], ["C", 0.4956, 0.8286, 0.5822], ["C", 0.4984, 0.3363, 0.5814], ["C", 0.665, 0.6665, 0.5829], ["C", 0.8321, 0.9992, 0.5816], ["C", 0.6616, 0.1643, 0.5809], ["C", 0.8297, 0.4983, 0.5817], ["C", 0.9978, 0.8316, 0.5837], ["C", 0.9969, 0.3337, 0.5808], ["Si", 0.1666, 0.6667, 0.5411], ["Si", 0.3324, 0.9993, 0.5404], ["Si", 0.1657, 0.1658, 0.5405], ["Si", 0.333, 0.4996, 0.5411], ["Si", 0.4988, 0.8317, 0.5408], ["Si", 0.4999, 0.3346, 0.5406], ["Si", 0.6662, 0.6662, 0.5412], ["Si", 0.8335, 0.9995, 0.5405], ["Si", 0.6654, 0.1663, 0.54], ["Si", 0.8324, 0.4998, 0.5405], ["Si", 0.9997, 0.8331, 0.5413], ["Si", 0.9998, 0.3338, 0.5401], ["C", 0.1667, 0.5, 0.5268], ["C", 0.3333, 0.8333, 0.5268], ["C", 0.1667, 1.0, 0.5268], ["C", 0.3333, 0.3333, 0.5268], ["C", 0.5, 0.6667, 0.5268], ["C", 0.5, 0.1667, 0.5268], ["C", 0.6667, 0.5, 0.5268], ["C", 0.8333, 0.8333, 0.5268], ["C", 0.6667, 1.0, 0.5268], ["C", 0.8333, 0.3333, 0.5268], ["C", 0.0, 0.6667, 0.5268], ["C", 0.0, 0.1667, 0.5268], ["Si", 0.1667, 0.5, 0.4857], ["Si", 0.3333, 0.8333, 0.4857], ["Si", 0.1667, 1.0, 0.4857], ["Si", 0.3333, 0.3333, 0.4857], ["Si", 0.5, 0.6667, 0.4857], ["Si", 0.5, 0.1667, 0.4857], ["Si", 0.6667, 0.5, 0.4857], ["Si", 0.8333, 0.8333, 0.4857], ["Si", 0.6667, 1.0, 0.4857], ["Si", 0.8333, 0.3333, 0.4857], ["Si", 0.0, 0.6667, 0.4857], ["Si", 0.0, 0.1667, 0.4857], ["C", 0.1667, 0.6667, 0.472], ["C", 0.3333, 0.0, 0.472], ["C", 0.1667, 0.1667, 0.472], ["C", 0.3333, 0.5, 0.472], ["C", 0.5, 0.8333, 0.472], ["C", 0.5, 0.3333, 0.472], ["C", 0.6667, 0.6667, 0.472], ["C", 0.8333, 0.0, 0.472], ["C", 0.6667, 0.1667, 0.472], ["C", 0.8333, 0.5, 0.472], ["C", 0.0, 0.8333, 0.472], ["C", 0.0, 0.3333, 0.472], ["Si", 0.1667, 0.6667, 0.431], ["Si", 0.3333, 0.0, 0.431], ["Si", 0.1667, 0.1667, 0.431], ["Si", 0.3333, 0.5, 0.431], ["Si", 0.5, 0.8333, 0.431], ["Si", 0.5, 0.3333, 0.431], ["Si", 0.6667, 0.6667, 0.431], ["Si", 0.8333, 0.0, 0.431], ["Si", 0.6667, 0.1667, 0.431], ["Si", 0.8333, 0.5, 0.431], ["Si", 0.0, 0.8333, 0.431], ["Si", 0.0, 0.3333, 0.431], ["C", 1.0, 0.5, 0.4175], ["C", 0.1667, 0.8333, 0.4175], ["C", 0.0, 0.0, 0.4175], ["C", 0.1667, 0.3333, 0.4175], ["C", 0.3333, 0.6667, 0.4175], ["C", 0.3333, 0.1667, 0.4175], ["C", 0.5, 0.5, 0.4175], ["C", 0.6667, 0.8333, 0.4175], ["C", 0.5, 1.0, 0.4175], ["C", 0.6667, 0.3333, 0.4175], ["C", 0.8333, 0.6667, 0.4175], ["C", 0.8333, 0.1667, 0.4175], ["Si", 1.0, 0.5, 0.3763], ["Si", 0.1667, 0.8333, 0.3763], ["Si", 0.0, 0.0, 0.3763], ["Si", 0.1667, 0.3333, 0.3763], ["Si", 0.3333, 0.6667, 0.3763], ["Si", 0.3333, 0.1667, 0.3763], ["Si", 0.5, 0.5, 0.3763], ["Si", 0.6667, 0.8333, 0.3763], ["Si", 0.5, 1.0, 0.3763], ["Si", 0.6667, 0.3333, 0.3763], ["Si", 0.8333, 0.6667, 0.3763], ["Si", 0.8333, 0.1667, 0.3763], ["C", 0.1667, 0.6667, 0.3626], ["C", 0.3333, 0.0, 0.3626], ["C", 0.1667, 0.1667, 0.3626], ["C", 0.3333, 0.5, 0.3626], ["C", 0.5, 0.8333, 0.3626], ["C", 0.5, 0.3333, 0.3626], ["C", 0.6667, 0.6667, 0.3626], ["C", 0.8333, 0.0, 0.3626], ["C", 0.6667, 0.1667, 0.3626], ["C", 0.8333, 0.5, 0.3626], ["C", 0.0, 0.8333, 0.3626], ["C", 0.0, 0.3333, 0.3626], ["H", 0.1667, 0.6667, 0.3394], ["H", 0.3333, 0.0, 0.3394], ["H", 0.1667, 0.1667, 0.3394], ["H", 0.3333, 0.5, 0.3394], ["H", 0.5, 0.8333, 0.3394], ["H", 0.5, 0.3333, 0.3394], ["H", 0.6667, 0.6667, 0.3394], ["H", 0.8333, 0.0, 0.3394], ["H", 0.6667, 0.1667, 0.3394], ["H", 0.8333, 0.5, 0.3394], ["H", 0.0, 0.8333, 0.3394], ["H", 0.0, 0.3333, 0.3394], ["Si", 0.0008, 0.5003, 0.9986], ["Si", 0.1713, 0.8339, 0.0006], ["Si", 0.9987, 0.9927, 0.9982], ["Si", 0.1717, 0.3359, 0.9984], ["Si", 0.3359, 0.6689, 0.0013], ["Si", 0.3422, 0.1703, 0.9998], ["Si", 0.5037, 0.5049, 1.0], ["Si", 0.6683, 0.8356, 0.9999], ["Si", 0.5051, 0.0029, 0.998], ["Si", 0.6692, 0.3375, 0.0004], ["Si", 0.8307, 0.663, 0.0003], ["Si", 0.8376, 0.1652, 0.9988], ["C", 0.1687, 0.667, 0.0132], ["C", 0.3376, 0.0013, 0.013], ["C", 0.1685, 0.1651, 0.0109], ["C", 0.3349, 0.5019, 0.0136], ["C", 0.5014, 0.8359, 0.0132], ["C", 0.5028, 0.3375, 0.014], ["C", 0.6683, 0.6692, 0.014], ["C", 0.8374, 0.9995, 0.0134], ["C", 0.6699, 0.1683, 0.0125], ["C", 0.8357, 0.5002, 0.0139], ["C", 0.0024, 0.8306, 0.013], ["C", 0.0039, 0.3341, 0.012], ["Si", 0.1666, 0.6664, 0.0546], ["Si", 0.3345, 0.0003, 0.0544], ["Si", 0.1664, 0.1662, 0.0537], ["Si", 0.3333, 0.5003, 0.0547], ["Si", 0.5003, 0.8342, 0.0545], ["Si", 0.5005, 0.3344, 0.0547], ["Si", 0.6668, 0.667, 0.0547], ["Si", 0.8344, 0.9997, 0.0543], ["Si", 0.6669, 0.1665, 0.054], ["Si", 0.8336, 0.4997, 0.0546], ["Si", 0.0003, 0.8327, 0.0544], ["Si", 0.0006, 0.3333, 0.0538], ["C", 0.1667, 0.5, 0.0682], ["C", 0.3333, 0.8333, 0.0682], ["C", 0.1667, 1.0, 0.0682], ["C", 0.3333, 0.3333, 0.0682], ["C", 0.5, 0.6667, 0.0682], ["C", 0.5, 0.1667, 0.0682], ["C", 0.6667, 0.5, 0.0682], ["C", 0.8333, 0.8333, 0.0682], ["C", 0.6667, 1.0, 0.0682], ["C", 0.8333, 0.3333, 0.0682], ["C", 0.0, 0.6667, 0.0682], ["C", 0.0, 0.1667, 0.0682], ["Si", 0.1667, 0.5, 0.1093], ["Si", 0.3333, 0.8333, 0.1093], ["Si", 0.1667, 1.0, 0.1093], ["Si", 0.3333, 0.3333, 0.1093], ["Si", 0.5, 0.6667, 0.1093], ["Si", 0.5, 0.1667, 0.1093], ["Si", 0.6667, 0.5, 0.1093], ["Si", 0.8333, 0.8333, 0.1093], ["Si", 0.6667, 1.0, 0.1093], ["Si", 0.8333, 0.3333, 0.1093], ["Si", 0.0, 0.6667, 0.1093], ["Si", 0.0, 0.1667, 0.1093], ["C", 0.1667, 0.6667, 0.123], ["C", 0.3333, 0.0, 0.123], ["C", 0.1667, 0.1667, 0.123], ["C", 0.3333, 0.5, 0.123], ["C", 0.5, 0.8333, 0.123], ["C", 0.5, 0.3333, 0.123], ["C", 0.6667, 0.6667, 0.123], ["C", 0.8333, 0.0, 0.123], ["C", 0.6667, 0.1667, 0.123], ["C", 0.8333, 0.5, 0.123], ["C", 0.0, 0.8333, 0.123], ["C", 0.0, 0.3333, 0.123], ["Si", 0.1667, 0.6667, 0.164], ["Si", 0.3333, 0.0, 0.164], ["Si", 0.1667, 0.1667, 0.164], ["Si", 0.3333, 0.5, 0.164], ["Si", 0.5, 0.8333, 0.164], ["Si", 0.5, 0.3333, 0.164], ["Si", 0.6667, 0.6667, 0.164], ["Si", 0.8333, 0.0, 0.164], ["Si", 0.6667, 0.1667, 0.164], ["Si", 0.8333, 0.5, 0.164], ["Si", 0.0, 0.8333, 0.164], ["Si", 0.0, 0.3333, 0.164], ["C", 1.0, 0.5, 0.1776], ["C", 0.1667, 0.8333, 0.1776], ["C", 0.0, 0.0, 0.1776], ["C", 0.1667, 0.3333, 0.1776], ["C", 0.3333, 0.6667, 0.1776], ["C", 0.3333, 0.1667, 0.1776], ["C", 0.5, 0.5, 0.1776], ["C", 0.6667, 0.8333, 0.1776], ["C", 0.5, 1.0, 0.1776], ["C", 0.6667, 0.3333, 0.1776], ["C", 0.8333, 0.6667, 0.1776], ["C", 0.8333, 0.1667, 0.1776], ["Si", 1.0, 0.5, 0.2187], ["Si", 0.1667, 0.8333, 0.2187], ["Si", 0.0, 0.0, 0.2187], ["Si", 0.1667, 0.3333, 0.2187], ["Si", 0.3333, 0.6667, 0.2187], ["Si", 0.3333, 0.1667, 0.2187], ["Si", 0.5, 0.5, 0.2187], ["Si", 0.6667, 0.8333, 0.2187], ["Si", 0.5, 1.0, 0.2187], ["Si", 0.6667, 0.3333, 0.2187], ["Si", 0.8333, 0.6667, 0.2187], ["Si", 0.8333, 0.1667, 0.2187], ["C", 0.1667, 0.6667, 0.2324], ["C", 0.3333, 0.0, 0.2324], ["C", 0.1667, 0.1667, 0.2324], ["C", 0.3333, 0.5, 0.2324], ["C", 0.5, 0.8333, 0.2324], ["C", 0.5, 0.3333, 0.2324], ["C", 0.6667, 0.6667, 0.2324], ["C", 0.8333, 0.0, 0.2324], ["C", 0.6667, 0.1667, 0.2324], ["C", 0.8333, 0.5, 0.2324], ["C", 0.0, 0.8333, 0.2324], ["C", 0.0, 0.3333, 0.2324], ["H", 0.1667, 0.6667, 0.2556], ["H", 0.3333, 0.0, 0.2556], ["H", 0.1667, 0.1667, 0.2556], ["H", 0.3333, 0.5, 0.2556], ["H", 0.5, 0.8333, 0.2556], ["H", 0.5, 0.3333, 0.2556], ["H", 0.6667, 0.6667, 0.2556], ["H", 0.8333, 0.0, 0.2556], ["H", 0.6667, 0.1667, 0.2556], ["H", 0.8333, 0.5, 0.2556], ["H", 0.0, 0.8333, 0.2556], ["H", 0.0, 0.3333, 0.2556], ["Ho", 0.0604, 0.0818, 0.7758], ["Al", 0.3416, 0.8299, 0.9454], ["O", 0.114, 0.0022, 0.7333], ["O", 0.4384, 0.1906, 0.8001], ["N", 0.4962, 0.5021, 0.6361], ["O", 0.8363, 0.9821, 0.7603], ["Ho", 0.8778, 0.8691, 0.7257], ["O", 0.6633, 0.8432, 0.9648], ["O", 0.8086, 0.4658, 0.8007], ["O", 0.0057, 0.6431, 0.837], ["O", 0.3249, 0.3799, 0.8414], ["O", 0.3092, 0.7995, 0.9082], ["Ho", 0.2903, 0.2493, 0.929], ["Al", 0.0795, 0.8858, 0.9405], ["Ho", 0.2971, 0.994, 0.8832], ["N", 0.6907, 0.666, 0.8321], ["O", 0.2031, 0.3564, 0.9625], ["O", 0.6924, 0.6121, 0.9012], ["Al", 0.4906, 0.333, 0.6479], ["Al", 0.6579, 0.1526, 0.6424], ["O", 0.7056, 0.9494, 0.9102], ["Al", 0.6405, 0.9633, 0.8752], ["N", 0.6588, 0.3242, 0.6336], ["Ho", 0.2395, 0.5164, 0.7621], ["O", 0.1779, 0.7401, 0.7], ["O", 0.6695, 0.8371, 0.6315], ["Al", 0.695, 0.0557, 0.9395], ["Ho", 0.546, 0.7324, 0.8084], ["Al", 0.8292, 0.4845, 0.6478], ["O", 0.3742, 0.0248, 0.6879], ["Ho", 0.2723, 0.9301, 0.7302], ["O", 0.5074, 0.8017, 0.6941], ["Al", 0.5338, 0.2852, 0.7692], ["O", 0.8094, 0.4593, 0.6855], ["O", 0.2935, 0.8443, 0.8482], ["O", 0.5196, 0.0304, 0.8776], ["N", 0.6681, 0.6592, 0.7135], ["O", 0.2455, 0.8176, 0.7715], ["O", 0.9989, 0.5087, 0.9637], ["Ho", 0.5194, 0.5404, 0.8717], ["N", 0.5828, 0.3769, 0.8483], ["N", 0.3427, 0.1782, 0.631], ["O", 0.8275, 0.2009, 0.79], ["N", 0.0221, 0.4993, 0.7578], ["Al", 0.5372, 0.1909, 0.9428], ["O", 0.6937, 0.3096, 0.7519], ["O", 0.2091, 0.5649, 0.8651], ["O", 0.5216, 0.6737, 0.7593], ["O", 0.4948, 0.5167, 0.9646], ["O", 0.2743, 0.1056, 0.8461], ["Al", 0.6615, 0.6121, 0.7534], ["Al", 0.4057, 0.2708, 0.8324], ["O", 0.6306, 0.0359, 0.7346], ["Al", 0.8957, 0.187, 0.8259], ["O", 0.321, 0.6542, 0.6333], ["O", 0.769, 0.1134, 0.8539], ["Al", 0.8494, 0.3701, 0.7746], ["Ho", 0.8765, 0.6901, 0.8682], ["Ho", 0.0096, 0.689, 0.7891], ["O", 0.1843, 0.8459, 0.6327], ["O", 0.5158, 0.7742, 0.8631], ["Ho", 0.0097, 0.52, 0.7084], ["Ho", 0.191, 0.0311, 0.6589], ["O", 0.8179, 0.1672, 0.6283], ["Al", 0.66, 0.9792, 0.7008], ["Ho", 0.2933, 0.2756, 0.7191], ["O", 0.3718, 0.1785, 0.9645], ["Al", 0.3507, 0.5245, 0.9476], ["Al", 0.0215, 0.5133, 0.8567], ["O", 0.8215, 0.6422, 0.6334], ["Al", 0.3395, 0.7483, 0.8725], ["Ho", 0.2699, 0.4613, 0.6616], ["O", 0.6631, 0.3439, 0.9648], ["O", 0.3333, 0.5112, 0.7145], ["Ho", 0.8491, 0.504, 0.9341], ["O", 0.5759, 0.4642, 0.7787], ["O", 0.8485, 0.713, 0.7617], ["O", 0.0019, 0.008, 0.6328], ["O", 0.5664, 0.9397, 0.7953], ["O", 0.5027, 0.9975, 0.63], ["O", 0.9621, 0.7431, 0.9184], ["Al", 0.2192, 0.4589, 0.8354], ["O", 0.1884, 0.8379, 0.9633], ["O", 0.6989, 0.2144, 0.9227], ["Ho", 0.3571, 0.9536, 0.8079], ["O", 0.0198, 0.91, 0.8667], ["O", 0.1822, 0.0286, 0.918], ["O", 0.6818, 0.1258, 0.6789], ["O", 0.4782, 0.3328, 0.6863], ["O", 0.8158, 0.6529, 0.9651], ["O", 0.8175, 0.972, 0.6919], ["Ho", 0.6756, 0.6911, 0.6604], ["Ho", 0.6665, 0.2608, 0.8772], ["N", 0.5052, 0.003, 0.9586], ["O", 0.1642, 0.1974, 0.6818], ["O", 0.008, 0.1095, 0.8214], ["O", 0.0589, 0.3841, 0.6837], ["O", 0.8901, 0.4701, 0.8843], ["O", 0.8357, 0.1499, 0.9641], ["O", 0.9815, 0.4981, 0.631], ["O", 0.3106, 0.579, 0.8069], ["O", 0.4661, 0.2249, 0.9095], ["O", 0.1372, 0.3177, 0.6297], ["Al", 0.7052, 0.036, 0.769], ["O", 0.9917, 0.9598, 0.9624], ["Ho", 0.7686, 0.7836, 0.9328], ["Ho", 0.961, 0.1674, 0.6632], ["Al", 0.5042, 0.6692, 0.7192], ["O", 0.108, 0.9348, 0.8027], ["O", 0.1982, 0.2986, 0.7609], ["Ho", 0.3411, 0.8304, 0.6634], ["Ho", 0.6007, 0.2442, 0.7065], ["Al", 0.0866, 0.0081, 0.8359], ["O", 0.4196, 0.1859, 0.7401], ["Al", 0.6772, 0.5002, 0.8166], ["O", 0.3612, 0.476, 0.912], ["O", 0.0233, 0.3711, 0.8346], ["O", 0.3365, 0.6732, 0.9632]]}, "definitions": "The barrier for holes is the channel's valence edge less the insulator's, and that for electrons is the insulator's conduction edge less the channel's. By our own rule, the glass's valence edge passes over one filled level for every 20 anions, which in oxides usually puts it 0.2 to 0.7 eV under the highest, and with nitrogen can put it further. Its conduction edge passes over up to as many empty levels that are spread over fewer than ten atoms.", "run_times": ["r²SCAN and HSE06 on the channel's crystal in our DFT code (8 atoms): 8 s on 16 vCPUs (Intel Xeon).", "melt, quench and vibrations of the glass with PET-MAD, 6 runs (107 atoms): 2,493 to 2,924 s each on 4 vCPUs (AMD EPYC).", "r²SCAN relaxation of the glass in our DFT code, 6 runs (107 atoms): 210 to 555 s each on 16 vCPUs (Intel Xeon).", "levels of the glass in our DFT code, once with HSE06 and twice with dielectric-dependent PBE0, 6 runs (107 atoms): 309 to 579 s each on 16 vCPUs (Intel Xeon).", "melt and quench of the insulator on the channel with PET-MAD, 10 runs (286 atoms): 838 to 1,569 s each on 16 vCPUs (AMD EPYC, Intel Xeon).", "r²SCAN relaxation of the stack in our DFT code, 10 runs (382 atoms): 249 to 784 s each on 16 vCPUs (Intel Xeon)."]}